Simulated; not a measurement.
{"series": "dissociative adsorption, as the face changes (reaction: Sb(CH₃)₃(g) → Sb(CH₃)₂* + CH₃*; crystal: InP; cover of the other sites: none)", "what_changes": "the face", "about": "These values are gathered from the members' own records, and the series may have further members that aren't given here. A pair of members is compared in the methods that have both. The methods disagree on it if two put it in opposite orders, each by more than any stated margin, and it's otherwise too close to tell if one is within that margin. Signs are counted likewise. A percentage is null where the mean size is within the margin. Agreement between methods doesn't show that they're right.", "quantities": [{"quantity": "the barrier from the lowest earlier minimum on the surface to the saddle, in eV", "methods_and_checks": ["Plane-wave PAW DFT on slabs in the DFT code, with no zero-point terms. A learned potential proposed the structures, r²SCAN+rVV10 converged them, and any other method is a single point on those. This sort of step missed our check against measurements. Against 3 measured activation energies of hydrides' and HCl's sticking on Si(001) and Ge(001), with zero-point terms added and the lowest of our mechanisms for each, r²SCAN+rVV10 was off by 0.33 eV on average (98% of their mean size), and too low in each. On the same structures the error was 0.26 eV (77%) in HSE06-D3(BJ), 0.21 eV (62%) in rev-vdW-DF2, 0.19 eV (57%) in RPBE. An apparent activation energy of sticking is only a rough measure of the saddle's energy from the gas. RPBE has no dispersion term, so can put a state that dispersion binds, as it does a large adsorbed molecule, far too high. The methods' agreement is therefore also counted without it."], "members": [{"member": "(001)-2×4 with mixed dimers, at the two atoms of one dimer (bare In and bare P)", "r²SCAN+rVV10": 2.48, "HSE06-D3(BJ)": 2.62, "rev-vdW-DF2": 2.25, "RPBE": 2.34}, {"member": "(111)A-2×2, at two bonded surface atoms (bare In and bare P)", "note": "Its own record lists a doubt. Its reaction energy is for the product in which Sb(CH₃)₂ goes to the In atom and CH₃ to the P atom, and its other values are for a path on which Sb(CH₃)₂ goes to the P atom and CH₃ to the In atom.", "r²SCAN+rVV10": 1.73, "HSE06-D3(BJ)": 1.82, "rev-vdW-DF2": 1.63, "RPBE": 1.89}], "agreement": {"margin": 0.03, "all methods but RPBE": {"on_each_member's_sign": {"agree": 2, "disagree": 0}, "on_each_pair's_order": {"agree": 1, "disagree": 0}}, "all methods": {"on_each_member's_sign": {"agree": 2, "disagree": 0}, "on_each_pair's_order": {"agree": 1, "disagree": 0}}, "HSE06-D3(BJ) against r²SCAN+rVV10": {"on_each_member's_sign": {"agree": 2, "disagree": 0}, "on_each_pair's_order": {"agree": 1, "disagree": 0}, "mean_difference": 0.115, "mean_absolute_difference_as_percent_of_the_mean_size": 5.5, "mean_absolute_difference_in_changes_between_members_as_percent_of_their_mean_size": 6.7}, "rev-vdW-DF2 against r²SCAN+rVV10": {"on_each_member's_sign": {"agree": 2, "disagree": 0}, "on_each_pair's_order": {"agree": 1, "disagree": 0}, "mean_difference": -0.165, "mean_absolute_difference_as_percent_of_the_mean_size": 7.8, "mean_absolute_difference_in_changes_between_members_as_percent_of_their_mean_size": 17.3}, "RPBE against r²SCAN+rVV10": {"on_each_member's_sign": {"agree": 2, "disagree": 0}, "on_each_pair's_order": {"agree": 1, "disagree": 0}, "mean_difference": 0.01, "mean_absolute_difference_as_percent_of_the_mean_size": 7.1, "mean_absolute_difference_in_changes_between_members_as_percent_of_their_mean_size": 40.0}}}, {"quantity": "the largest rise on the whole way from the reactants to the products, any desorption included, in eV", "methods_and_checks": ["Plane-wave PAW DFT on slabs in the DFT code, with no zero-point terms. A learned potential proposed the structures, r²SCAN+rVV10 converged them, and any other method is a single point on those. This sort of step missed our check against measurements. Against 3 measured activation energies of hydrides' and HCl's sticking on Si(001) and Ge(001), with zero-point terms added and the lowest of our mechanisms for each, r²SCAN+rVV10 was off by 0.33 eV on average (98% of their mean size), and too low in each. On the same structures the error was 0.26 eV (77%) in HSE06-D3(BJ), 0.21 eV (62%) in rev-vdW-DF2, 0.19 eV (57%) in RPBE. An apparent activation energy of sticking is only a rough measure of the saddle's energy from the gas. RPBE has no dispersion term, so can put a state that dispersion binds, as it does a large adsorbed molecule, far too high. The methods' agreement is therefore also counted without it."], "members": [{"member": "(001)-2×4 with mixed dimers, at the two atoms of one dimer (bare In and bare P)", "r²SCAN+rVV10": 2.48, "HSE06-D3(BJ)": 2.62, "rev-vdW-DF2": 2.25, "RPBE": 2.34}, {"member": "(111)A-2×2, at two bonded surface atoms (bare In and bare P)", "note": "Its own record lists a doubt. Its reaction energy is for the product in which Sb(CH₃)₂ goes to the In atom and CH₃ to the P atom, and its other values are for a path on which Sb(CH₃)₂ goes to the P atom and CH₃ to the In atom.", "r²SCAN+rVV10": 1.73, "HSE06-D3(BJ)": 1.82, "rev-vdW-DF2": 1.63, "RPBE": 1.89}], "agreement": {"margin": 0.03, "all methods but RPBE": {"on_each_member's_sign": {"agree": 2, "disagree": 0}, "on_each_pair's_order": {"agree": 1, "disagree": 0}}, "all methods": {"on_each_member's_sign": {"agree": 2, "disagree": 0}, "on_each_pair's_order": {"agree": 1, "disagree": 0}}, "HSE06-D3(BJ) against r²SCAN+rVV10": {"on_each_member's_sign": {"agree": 2, "disagree": 0}, "on_each_pair's_order": {"agree": 1, "disagree": 0}, "mean_difference": 0.115, "mean_absolute_difference_as_percent_of_the_mean_size": 5.5, "mean_absolute_difference_in_changes_between_members_as_percent_of_their_mean_size": 6.7}, "rev-vdW-DF2 against r²SCAN+rVV10": {"on_each_member's_sign": {"agree": 2, "disagree": 0}, "on_each_pair's_order": {"agree": 1, "disagree": 0}, "mean_difference": -0.165, "mean_absolute_difference_as_percent_of_the_mean_size": 7.8, "mean_absolute_difference_in_changes_between_members_as_percent_of_their_mean_size": 17.3}, "RPBE against r²SCAN+rVV10": {"on_each_member's_sign": {"agree": 2, "disagree": 0}, "on_each_pair's_order": {"agree": 1, "disagree": 0}, "mean_difference": 0.01, "mean_absolute_difference_as_percent_of_the_mean_size": 7.1, "mean_absolute_difference_in_changes_between_members_as_percent_of_their_mean_size": 40.0}}}, {"quantity": "the saddle's energy from the gas, in eV", "methods_and_checks": ["Plane-wave PAW DFT on slabs in the DFT code, with no zero-point terms. A learned potential proposed the structures, r²SCAN+rVV10 converged them, and any other method is a single point on those. This sort of step missed our check against measurements. Against 3 measured activation energies of hydrides' and HCl's sticking on Si(001) and Ge(001), with zero-point terms added and the lowest of our mechanisms for each, r²SCAN+rVV10 was off by 0.33 eV on average (98% of their mean size), and too low in each. On the same structures the error was 0.26 eV (77%) in HSE06-D3(BJ), 0.21 eV (62%) in rev-vdW-DF2, 0.19 eV (57%) in RPBE. An apparent activation energy of sticking is only a rough measure of the saddle's energy from the gas. RPBE has no dispersion term, so can put a state that dispersion binds, as it does a large adsorbed molecule, far too high. The methods' agreement is therefore also counted without it."], "members": [{"member": "(001)-2×4 with mixed dimers, at the two atoms of one dimer (bare In and bare P)", "r²SCAN+rVV10": 1.66, "HSE06-D3(BJ)": 1.63, "rev-vdW-DF2": 1.58, "RPBE": 2.1}, {"member": "(111)A-2×2, at two bonded surface atoms (bare In and bare P)", "note": "Its own record lists a doubt. Its reaction energy is for the product in which Sb(CH₃)₂ goes to the In atom and CH₃ to the P atom, and its other values are for a path on which Sb(CH₃)₂ goes to the P atom and CH₃ to the In atom.", "r²SCAN+rVV10": 0.97, "HSE06-D3(BJ)": 0.86, "rev-vdW-DF2": 1.02, "RPBE": 1.84}], "agreement": {"margin": 0.03, "all methods but RPBE": {"on_each_member's_sign": {"agree": 2, "disagree": 0}, "on_each_pair's_order": {"agree": 1, "disagree": 0}}, "all methods": {"on_each_member's_sign": {"agree": 2, "disagree": 0}, "on_each_pair's_order": {"agree": 1, "disagree": 0}}, "HSE06-D3(BJ) against r²SCAN+rVV10": {"on_each_member's_sign": {"agree": 2, "disagree": 0}, "on_each_pair's_order": {"agree": 1, "disagree": 0}, "mean_difference": -0.07, "mean_absolute_difference_as_percent_of_the_mean_size": 5.3, "mean_absolute_difference_in_changes_between_members_as_percent_of_their_mean_size": 11.6}, "rev-vdW-DF2 against r²SCAN+rVV10": {"on_each_member's_sign": {"agree": 2, "disagree": 0}, "on_each_pair's_order": {"agree": 1, "disagree": 0}, "mean_difference": -0.015, "mean_absolute_difference_as_percent_of_the_mean_size": 4.9, "mean_absolute_difference_in_changes_between_members_as_percent_of_their_mean_size": 18.8}, "RPBE against r²SCAN+rVV10": {"on_each_member's_sign": {"agree": 2, "disagree": 0}, "on_each_pair's_order": {"agree": 1, "disagree": 0}, "mean_difference": 0.655, "mean_absolute_difference_as_percent_of_the_mean_size": 49.8, "mean_absolute_difference_in_changes_between_members_as_percent_of_their_mean_size": 62.3}}}, {"quantity": "the adsorption energy, in eV", "methods_and_checks": ["Plane-wave PAW DFT on slabs in the DFT code, with no zero-point terms. A learned potential proposed the structures, r²SCAN+rVV10 converged them, and any other method is a single point on those. This sort of step missed our check against measurements. Against 3 measured activation energies of hydrides' and HCl's sticking on Si(001) and Ge(001), with zero-point terms added and the lowest of our mechanisms for each, r²SCAN+rVV10 was off by 0.33 eV on average (98% of their mean size), and too low in each. On the same structures the error was 0.26 eV (77%) in HSE06-D3(BJ), 0.21 eV (62%) in rev-vdW-DF2, 0.19 eV (57%) in RPBE. An apparent activation energy of sticking is only a rough measure of the saddle's energy from the gas. RPBE has no dispersion term, so can put a state that dispersion binds, as it does a large adsorbed molecule, far too high. The methods' agreement is therefore also counted without it."], "members": [{"member": "(001)-2×4 with mixed dimers, at the two atoms of one dimer (bare In and bare P)", "r²SCAN+rVV10": -0.82, "HSE06-D3(BJ)": -0.99, "rev-vdW-DF2": -0.67, "RPBE": -0.24}, {"member": "(111)A-2×2, at two bonded surface atoms (bare In and bare P)", "note": "Its own record lists a doubt. Its reaction energy is for the product in which Sb(CH₃)₂ goes to the In atom and CH₃ to the P atom, and its other values are for a path on which Sb(CH₃)₂ goes to the P atom and CH₃ to the In atom.", "r²SCAN+rVV10": -0.75, "HSE06-D3(BJ)": -0.96, "rev-vdW-DF2": -0.61, "RPBE": -0.05}], "agreement": {"margin": 0.03, "all methods but RPBE": {"on_each_member's_sign": {"agree": 2, "disagree": 0}, "on_each_pair's_order": {"agree": 0, "disagree": 0, "too_close_to_tell": 1}}, "all methods": {"on_each_member's_sign": {"agree": 2, "disagree": 0}, "on_each_pair's_order": {"agree": 0, "disagree": 0, "too_close_to_tell": 1}}, "HSE06-D3(BJ) against r²SCAN+rVV10": {"on_each_member's_sign": {"agree": 2, "disagree": 0}, "on_each_pair's_order": {"agree": 0, "disagree": 0, "too_close_to_tell": 1}, "mean_difference": -0.19, "mean_absolute_difference_as_percent_of_the_mean_size": 24.2, "mean_absolute_difference_in_changes_between_members_as_percent_of_their_mean_size": 57.1}, "rev-vdW-DF2 against r²SCAN+rVV10": {"on_each_member's_sign": {"agree": 2, "disagree": 0}, "on_each_pair's_order": {"agree": 1, "disagree": 0}, "mean_difference": 0.145, "mean_absolute_difference_as_percent_of_the_mean_size": 18.5, "mean_absolute_difference_in_changes_between_members_as_percent_of_their_mean_size": 14.3}, "RPBE against r²SCAN+rVV10": {"on_each_member's_sign": {"agree": 2, "disagree": 0}, "on_each_pair's_order": {"agree": 1, "disagree": 0}, "mean_difference": 0.64, "mean_absolute_difference_as_percent_of_the_mean_size": 81.5, "mean_absolute_difference_in_changes_between_members_as_percent_of_their_mean_size": 171.4}}}, {"quantity": "the reaction energy, in eV", "methods_and_checks": ["Plane-wave PAW DFT on slabs in the DFT code, with no zero-point terms. A learned potential proposed the structures, r²SCAN+rVV10 converged them, and any other method is a single point on those. This sort of step missed our check against measurements. Against 3 measured activation energies of hydrides' and HCl's sticking on Si(001) and Ge(001), with zero-point terms added and the lowest of our mechanisms for each, r²SCAN+rVV10 was off by 0.33 eV on average (98% of their mean size), and too low in each. On the same structures the error was 0.26 eV (77%) in HSE06-D3(BJ), 0.21 eV (62%) in rev-vdW-DF2, 0.19 eV (57%) in RPBE. An apparent activation energy of sticking is only a rough measure of the saddle's energy from the gas. RPBE has no dispersion term, so can put a state that dispersion binds, as it does a large adsorbed molecule, far too high. The methods' agreement is therefore also counted without it."], "members": [{"member": "(001)-2×4 with mixed dimers, at the two atoms of one dimer (bare In and bare P)", "r²SCAN+rVV10": -1.16, "HSE06-D3(BJ)": -1.37, "rev-vdW-DF2": -1.06, "RPBE": -0.56}, {"member": "(111)A-2×2, at two bonded surface atoms (bare In and bare P)", "note": "Its own record lists a doubt. Its reaction energy is for the product in which Sb(CH₃)₂ goes to the In atom and CH₃ to the P atom, and its other values are for a path on which Sb(CH₃)₂ goes to the P atom and CH₃ to the In atom.", "r²SCAN+rVV10": -0.72, "HSE06-D3(BJ)": -0.98, "rev-vdW-DF2": -0.56, "RPBE": 0.29}], "agreement": {"margin": 0.03, "all methods but RPBE": {"on_each_member's_sign": {"agree": 2, "disagree": 0}, "on_each_pair's_order": {"agree": 1, "disagree": 0}}, "all methods": {"on_each_member's_sign": {"agree": 1, "disagree": 1}, "on_each_pair's_order": {"agree": 1, "disagree": 0}}, "HSE06-D3(BJ) against r²SCAN+rVV10": {"on_each_member's_sign": {"agree": 2, "disagree": 0}, "on_each_pair's_order": {"agree": 1, "disagree": 0}, "mean_difference": -0.235, "mean_absolute_difference_as_percent_of_the_mean_size": 25.0, "mean_absolute_difference_in_changes_between_members_as_percent_of_their_mean_size": 11.4}, "rev-vdW-DF2 against r²SCAN+rVV10": {"on_each_member's_sign": {"agree": 2, "disagree": 0}, "on_each_pair's_order": {"agree": 1, "disagree": 0}, "mean_difference": 0.13, "mean_absolute_difference_as_percent_of_the_mean_size": 13.8, "mean_absolute_difference_in_changes_between_members_as_percent_of_their_mean_size": 13.6}, "RPBE against r²SCAN+rVV10": {"on_each_member's_sign": {"agree": 1, "disagree": 1}, "on_each_pair's_order": {"agree": 1, "disagree": 0}, "mean_difference": 0.805, "mean_absolute_difference_as_percent_of_the_mean_size": 85.6, "mean_absolute_difference_in_changes_between_members_as_percent_of_their_mean_size": 93.2}}}]}